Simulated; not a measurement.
{"formula": "PdVTe2", "space_group": "Pmna", "property": "magnetic ground state among collinear orders", "method": {"name": "r²SCAN+rVV10", "program": "dft", "known_error": "On metals of V to Ni other than oxides and halides in our tests, it told rightly whether a magnet has a net moment or is an antiferromagnet in 82 of 96, made strong magnets' net moments 14% too large on average, and gave moments to 13 of 22 that have no magnetic order. Its competing phases and elements may have used any of our builds. Put on one zero, their energies agreed within 0.13 meV per atom in nine of ten, but about one magnetic run in fifty ended in another state."}, "notes": ["The moments are spins alone, and a site's is that within a sphere whose radius is about 0.4 of its atom's shortest bond.", "The values with spin–orbit coupling rest on a further run, with no atom moved and the spins started along c. All the others leave it out.", "Plain r²SCAN's moments in the antiferromagnetic metals that we tested were about right where the measured ones are large, but 1 to 2 μB too high where those are about 2 μB or less. Plain r²SCAN also gives moments, small or large, to many metals that have no magnetic order."], "caution": "Some of these results are doubtful; see the notes after them.", "structure": {"cell": {"a": 8.427, "b": 7.178, "c": 6.237}, "sites": [["Pd", "4h", 0, 0.1343, 0.1555], ["V", "4e", 0.2872, 0, 0], ["Te", "4g", 0.25, 0.3303, 0.25], ["Te", "4h", 0, 0.2189, 0.7304]], "relaxed_in": "r²SCAN+rVV10", "starting_structure": "a calculated one, made by putting other elements into a structure from the Materials Project or the Crystallography Open Database and relaxing it with the learned potential PET-OMat"}, "values": {"magnetic_order": "antiferromagnetic", "kind_of_order_is_decided_in_this_method": true, "net_moment_μB_per_formula_unit": 0.0, "site_moments_μB": {"V": [2.0, -2.0]}, "with_spin_orbit": {"sizes_of_spin_moments_μB": {"V": 2.0}}, "without_it_on_the_same_k_points": {"sizes_of_spin_moments_μB": {"V": 2.0}}, "list_of_orders": [{"order": "spins opposed in half of the V–V pairs at 3.25 Å, none at 6.32 Å and half at 7.18 Å", "energy_meV_per_magnetic_atom": -36}, {"order": "the ground state's order (spins opposed in all of the V–V pairs at 3.25 Å, none at 6.32 Å and half at 7.18 Å)", "energy_meV_per_magnetic_atom": -20}, {"order": "spins opposed in all of the V–V pairs at 3.25 Å, none at 6.32 Å and all at 7.18 Å", "energy_meV_per_magnetic_atom": -19.2}, {"order": "spins opposed in half of the V–V pairs at 3.25 Å, all at 6.32 Å and half at 7.18 Å", "energy_meV_per_magnetic_atom": -12.1}, {"order": "parallel spins", "energy_meV_per_magnetic_atom": 0}]}, "ground_state": {"method": "r²SCAN+rVV10", "program": "dft", "energy_above_hull_meV_per_atom": 142}, "notes_on_the_results": {"notes": ["By their coarse meshes of k-points, the list's energies can be several meV off.", "Spins are opposed in all of the V–V pairs at 3.18 Å and in all at 3.59 Å. The spins form alternating (101) layers, 2.1 to 2.9 Å apart.", "This is the lowest state found from 19 collinear starts. The list's distances and energies, per V, are from rougher runs with fewer k-points, on the structure relaxed from parallel spins. With the two compared states relaxed and with the full k-points, this state lies 49 meV per V below parallel spins. The order that is lowest in the list ends 4.6 meV per V above this one. The list leaves out further states, from −11.2 up.", "By our own fit to the orders' energies, the couplings compete. So a non-collinear order, which this search leaves out, may be lower.", "This order ends lower than in the list, after a relaxation that strains the crystal by up to 1.3% and shifts atoms by up to 0.08 Å."]}}